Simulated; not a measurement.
{"formula": "Sr7Hf(BO3)6", "space_group": "R-3", "property": "lattice thermal conductivity", "of": {"temperature_K": 300}, "method": {"name": "the phonons' Boltzmann equation with three-phonon, four-phonon and isotope scattering, and wave-like tunnelling between branches, on forces from r²SCAN", "program": "The DFT code, phono3py 4.13 and FourPhonon 1.3, with our own scripts for the force constants", "known_error": "In our test of r²SCAN near 300 K on 7 crystals with such strongly damped phonons, it was typically a factor of 1.4 from the measured value, and mostly too low."}, "notes": ["The crystal is taken as perfectly ordered, and any mixing of its elements on one kind of site, as in a solid solution, would usually lower the conductivity, and greatly if their masses differ widely.", "The conductivity is a mean over directions, for the perfect lattice as it is at 0 K, whether or not that survives to this temperature.", "The force constants were fitted to the forces in 48 randomly displaced supercells, with Born charges found by perturbation theory with r²SCAN.", "The strongest bonds set the cubic forces' share, which says little of a loosely held atom.", "The carriers' medians are weighted by the heat that each mode carries, and that of the free path needn't be the product of the other two. These medians follow whichever modes still carry the heat, so more scattering can raise them.", "Branches are counted from the lowest at each wavevector.", "The phonons' mesh has 135 wavevectors, and a listed mode's share of the heat is that of all its equivalent wavevectors together. The modes nearest Γ also stand for the longer waves that the mesh misses, so their shares, and those of the lowest frequencies, depend on the mesh. The four-phonon rates are sampled at random, so the lifetime and share of a mode that is scattered mostly that way can be far off.", "Tunnelling between branches is in the conductivity, and is left out of the shares of the heat and of the medians.", "The grains' walls are taken to scatter every phonon. The values by axis within one grain have the bulk crystal's tunnelling.", "An element's sites are numbered in the order in which the structure lists them.", "Wavevectors q are in the reciprocal axes of the conventional cell.", "The values leave out spin–orbit coupling.", "The remaining notes are on the crystal's structure and ground state.", "The gap in r²SCAN is typically 20 to 30% too narrow, by our tests."], "caution": "Some of these results are doubtful; see the notes after them.", "values": {"conductivity_W_per_m_K": 1.1, "conductivity_by_axis_W_per_m_K": {"a": 1.0, "b": 1.0, "c": 1.2}, "isotopically_pure_conductivity_W_per_m_K": 1.1, "conductivity_in_100_nm_grains_W_per_m_K": 0.99, "conductivity_by_axis_within_one_100_nm_grain_W_per_m_K": {"a": 0.92, "b": 0.92, "c": 1.1}, "frequency_below_which_heat_is_carried_in_100_nm_grains_cm-1": {"50%": 45, "90%": 174}, "percent_of_heat_by_the_lowest_three_branches_in_100_nm_grains": 64, "lattice_thermal_diffusivity_mm2_per_s": 0.5, "isochoric_heat_capacity_MJ_per_m3_K": 2.15, "heat_carriers": {"median_free_path_nm": 12, "median_speed_km_per_s": 2.4, "median_lifetime_ps": 4.0, "percent_of_heat_capacity_that_carries_half_the_heat": 0.47}, "frequency_below_which_heat_is_carried_cm-1": {"50%": 37, "90%": 160}, "percent_of_heat_by_frequency_cm-1": {"0 to 50": 60, "50 to 100": 22, "100 to 150": 7, "150 to 200": 4, "200 to 250": 2, "250 to 300": 2, "over 300": 3}, "percent_of_heat_by_branch": {"1": 29, "2": 33, "3": 7, "4": 1, "5": 3, "6": 2, "7 to 96": 25}, "modes_that_carry_the_most_heat": [{"branch": 2, "at": "q = (1/3, 0, 0)", "equivalent_wavevectors": 6, "frequency_cm-1": 32, "speed_km_per_s": 3.0, "lifetime_ps": 10, "percent_of_heat": 13.1}, {"branch": 1, "at": "q = (1/3, 0, 0)", "equivalent_wavevectors": 6, "frequency_cm-1": 28, "speed_km_per_s": 2.7, "lifetime_ps": 7.9, "percent_of_heat": 7.7}, {"branch": 2, "at": "q = (0, 1/3, 1/5)", "equivalent_wavevectors": 6, "frequency_cm-1": 35, "speed_km_per_s": 2.5, "lifetime_ps": 7.6, "percent_of_heat": 5.2}, {"branch": 1, "at": "q = (0, 0, 1/5)", "equivalent_wavevectors": 2, "frequency_cm-1": 22, "speed_km_per_s": 3.0, "lifetime_ps": 18, "percent_of_heat": 5.0}, {"branch": 2, "at": "q = (0, 0, 1/5)", "equivalent_wavevectors": 2, "frequency_cm-1": 22, "speed_km_per_s": 3.0, "lifetime_ps": 18, "percent_of_heat": 5.0}, {"branch": 1, "at": "q = (0, 1/3, 1/5)", "equivalent_wavevectors": 6, "frequency_cm-1": 32, "speed_km_per_s": 2.4, "lifetime_ps": 7.8, "percent_of_heat": 4.9}, {"branch": 1, "at": "q = (1/3, 0, 1/5)", "equivalent_wavevectors": 6, "frequency_cm-1": 36, "speed_km_per_s": 2.6, "lifetime_ps": 6.4, "percent_of_heat": 4.8}, {"branch": 2, "at": "q = (1/3, 0, 1/5)", "equivalent_wavevectors": 6, "frequency_cm-1": 38, "speed_km_per_s": 2.7, "lifetime_ps": 4.4, "percent_of_heat": 3.6}], "heat_capacity_weighted_anharmonic_linewidth_percent_of_frequency": 5.2, "cubic_forces_at_classical_thermal_displacements_percent_of_harmonic": 14, "four_phonon_percent_of_heat_carrying_phonons_scattering": 22, "tunnelling_percent_of_conductivity": 42}, "structure": {"cell": {"a": 12.497, "c": 9.413}, "sites": [["Sr", "3a", 0, 0, 0], ["Sr", "18f", 0.0406, 0.4628, 0.316], ["Hf", "3b", 0, 0, 0.5], ["B", "18f", 0.0553, 0.1988, 0.2429], ["O", "18f", 0.0067, 0.7428, 0.7992], ["O", "18f", 0.0399, 0.1561, 0.3844], ["O", "18f", 0.0475, 0.8669, 0.1581]], "relaxed_in": "r²SCAN", "starting_structure": "a calculated one from the Materials Cloud three-dimensional crystals database, as copied in the data set Massive Atomic Diversity"}, "ground_state": {"method": "r²SCAN", "program": "dft", "energy_above_hull_meV_per_atom": 0, "magnetic_order": "none"}, "notes_on_the_results": {"notes": ["The conductivity would be 19% higher without four-phonon scattering, and unchanged in the relaxation-time approximation.", "Our own correction for the longest sound waves, which phono3py's mesh samples poorly, gives 12% of the conductivity.", "Tunnelling isn't calculated again for the mean values without four-phonon scattering, with one isotope of each element and in grains, but is held at 0.45 W/(m K).", "By the fitted force constants, the lowest optical mode at Γ is 56 cm⁻¹, with 63% of its kinetic energy on Sr (63% on Sr2) and 36% on O (19% on O1 and 13% on O3); and the lowest mode of the waves that double the cell, at q = (1/2, 0, 1/2), is 51 cm⁻¹, with 51% of its kinetic energy on Sr (51% on Sr2), 27% on Hf and 19% on O (11% on O2).", "At 300 K its phonons are strongly damped. Heat then also shifts their frequencies, which is left out, and can change the value by a third or more.", "A separate calculation of its harmonic spectrum, by frozen waves, found no imaginary mode at its own wavevectors."]}, "run_times": {"this_property": ["Drawing of randomly displaced supercells: 3 s on 4 vCPUs (Intel Xeon).", "r²SCAN single point, 52 runs: from 11 s (96 atoms, 2 k-points) to 64 s (160 atoms, 2×2×2 k-mesh) on 16 vCPUs (AMD EPYC), summing to 20 min.", "r²SCAN DFPT permittivity and Born charges with their ground state (32 atoms, 3×3×3 k-mesh, further k-points of its own for the field's response): 23 s on 16 vCPUs (AMD EPYC).", "phono3py and FourPhonon, phonon Boltzmann transport with three-phonon scattering and randomly sampled four-phonon processes, after a fit of force constants to given forces (32 atoms, 135 three-phonon q-points): 6.4 min on 16 vCPUs (AMD EPYC).", "Together these used 7.2 vCPU-hours."]}}